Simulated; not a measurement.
{"formula": "CuGaSeS", "space_group": "I2_12_12_1", "property": "spin–orbit splittings at the band edges", "method": {"name": "r²SCAN with spin–orbit coupling", "program": "dft", "known_error": "In our tests on 11 semiconductors with no atom heavier than tellurium, r²SCAN's split-off energies were typically 5% under the measured ones (in Carrier and Wei, arXiv:cond-mat/0403409), while its gaps are usually too narrow, and its spin splittings have had only one test against measurement (Sakano et al., arXiv:1205.3005)."}, "notes": ["The bands, and so the gap, were made self-consistent with spin–orbit coupling, with no atom moved.", "The remaining notes are on the crystal's structure and ground state.", "r²SCAN puts Cu's and Ag's filled d levels too high, so such a compound's gap is typically 0.6 to 1.1 eV too narrow, and can close."], "caution": "Some of these results are doubtful; see the notes after them.", "structure": {"cell": {"a": 5.437, "b": 5.476, "c": 10.821}, "sites": [["Cu", "4c", 0, 0.25, 0.11], ["Ga", "4c", 0, 0.25, 0.6216], ["Se", "4a", 0.7593, 0, 0.25], ["S", "4b", 0.25, 0.9949, 0]], "relaxed_in": "r²SCAN", "starting_structure": "a calculated one from the Materials Project"}, "values": {"r²SCAN_gap_without_the_coupling_eV": 0.91, "r²SCAN_gap_with_the_coupling_eV": 0.9, "valence_top_at": "Γ", "conduction_bottom_at": "Γ", "valence_spin_splitting_meV": 2, "valence_spin_splitting_coefficient_α_eV_Å": 0.09, "conduction_spin_splitting_meV": 0, "conduction_spin_splitting_coefficient_α_eV_Å": 0.05}, "measured": ["Measured on CuGaSSe (I-42d): band gap 2.08 eV (experimental value quoted from Samanta)."], "ground_state": {"method": "r²SCAN", "program": "dft", "energy_above_hull_meV_per_atom": 8, "magnetic_order": "none"}, "notes_on_the_results": {"notes": ["r²SCAN's gap with the coupling, 0.90 eV, is well under HSE06's with spin–orbit coupling, 1.73, which can make the spin splittings many times too large.", "Without the coupling, the valence edge at Γ has three levels within 171 meV. With it, the second pair of levels there lies 82 meV lower than the first, and the third 180 meV lower. The closest fit to one threefold level has a split-off energy of 53 meV. That doesn't count as a value, since unrelated levels can fit an energy so far under their spread by chance.", "Without the coupling, the conduction edge isn't a threefold level that lies clear of the other bands, so it gets no split-off energy.", "Spins at the valence edge: the band's two branches lie 1.6 meV apart. The edge lies 0.008 Å⁻¹ from Γ, where time reversal makes them meet, and under 1 meV higher than the band there. Near Γ they part by 2αk, with a linear coefficient α of 0.09 eV Å across [0 0 1] and next to nothing along it. The spins turn the opposite way to k as k goes round the point, in Dresselhaus's pattern. Their component along any one axis makes up at most 53% of their squared length, with each direction of k weighted by its splitting squared.", "Spins at the conduction edge: the band's two branches lie within 1 meV of each other. Near Γ they part by 2αk, with a linear coefficient α of 0.05 eV Å across [0 0 1] and next to nothing along it. The spins turn the opposite way to k as k goes round the point, in Dresselhaus's pattern. Their component along any one axis makes up at most 50% of their squared length, with each direction of k weighted by its splitting squared."]}, "run_times": {"this_property": ["r²SCAN+SOC single point with band energies (8 atoms, 96 k-points, with a search for the band edges): 99 s on 16 vCPUs (AMD EPYC)."]}}